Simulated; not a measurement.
{"formula": "Co4Pt5", "space_group": "I4/mmm", "property": "magnetocrystalline anisotropy and orbital moments", "method": {"name": "r²SCAN with spin–orbit coupling, in the projected form, by second variation, summed by tetrahedra, without the spins' canting", "program": "dft", "known_error": "On 20 ferromagnetic metals in our tests, given their measured structures and orders, it had the measured easy direction for 16 and the anisotropy constant within a factor of two for 10, but another order can reverse its sign. r²SCAN has no unique form for spins that can tilt. On 60 random magnets with small cells, in the DFT code but with smearing, older PAW data and coarser k-meshes, the spin–orbit part in its multicollinear form, which we trust less, differed from the projected form's by a median of 21%, and had the other sign for 6."}, "notes": ["The anisotropy field is 2K/M, the magnetic hardness is √(K/μ₀M²), and the bound on the energy product is for a coercivity as large as that field.", "With so heavy an element, second variation can be a third off a self-consistent result.", "The anisotropy is for 0 K, and includes the dipolar energy. We haven't tested the orbital moments against measurements.", "An element's sites are numbered as they come in the structure.", "The remaining notes are on the crystal's structure and ground state.", "r²SCAN puts the magnetic metals Cr, Fe and Co too low in energy beside many of their compounds, so one that has been made can seem unstable, most of all where that element is among its competing phases.", "r²SCAN can give a metal moments that are too large, or that the real one lacks, and can choose the wrong order."], "structure": {"cell": {"a": 7.987, "c": 3.822}, "sites": [["Co", "8i", 0.3517, 0, 0], ["Pt", "2a", 0, 0, 0], ["Pt", "8h", 0.3294, 0.3294, 0]], "relaxed_in": "r²SCAN", "starting_structure": "a calculated one from the Alexandria database"}, "values": {"anisotropy_constant_MJ_per_m3": 5.23, "anisotropy_energy_meV_per_magnetic_atom": 1.0, "easy_axis": "c", "direction_is_clear_of_the_k_point_error": true, "anisotropy_field_T": 14, "magnetic_hardness_parameter": 2.82, "bound_on_the_energy_product_kJ_per_m3": 164, "spin_magnetisation_T": 0.91, "orbital_moments_μB": {"spins along c": {"Co": 0.062, "Pt1": 0.086, "Pt2": 0.062}, "spins along a": {"Co": 0.067, "Pt1": 0.06, "Pt2": 0.063}}}, "ground_state": {"method": "r²SCAN", "program": "dft", "energy_above_hull_meV_per_atom": 48, "magnetic_order": "ferromagnetic"}, "notes_on_the_results": {"notes": ["Spin–orbit coupling is added to the collinear state by second variation. In r²SCAN the spin moments within atomic spheres are Co 2.17, Pt1 0.25, Pt2 0.28 μB.", "The easy axis is c. Spins at right angles to it, along a, cost 1.00 meV per magnetic atom more, so K = 5.23 MJ/m³, to within about 0.25 from the k-points and how they are summed.", "In meV per magnetic atom, the energy along a less that along c is made of +0.97 from spin–orbit coupling in second variation with smearing, +0.00 from removing the smearing and +0.02 from the dipolar fields between the atoms (without a sample's shape). Half the change in each element's spin–orbit energy is Co +0.02, Pt +1.01. That splits what two elements cause together equally between them, and would add up to the first part if second order were exact.", "Orbital moments are means over a site's atoms, projected on orthogonalised (Löwdin) atomic orbitals, in second variation, and positive where parallel to the atom's spin.", "The dipolar part is summed over the spin density of the run without spin–orbit coupling. It leaves out each atom's field on itself, taking an atom to be all the points that lie nearest to it.", "In its projected form, r²SCAN sees the spin density only along the direction that is being tested, so a tilt of the spins away from that direction has no exchange field. Symmetry lets the spins cant when they lie along some of these directions. The projected form leaves out the energy of that canting, which can exceed the whole anisotropy, and reverse its sign.", "By the DFT code's own check, the state without spin–orbit coupling may be unstable. No lower one was sought, and it could have another anisotropy.", "The finest k-mesh has 9,720 points. The directions' energies are summed on it by tetrahedra, which have no smearing but converge more slowly with the k-mesh. The density, the spin and orbital moments and the elements' shares have a Gaussian smearing of 0.1 eV. The PAW data and the cutoff, of 627 eV, are the defaults of the DFT code.", "The remaining notes are on the crystal's structure and ground state.", "Another structure of this formula, one from Alexandria in space group I4/mmm too but with its atoms arranged differently, lies 9 meV per atom below the crystal."]}, "run_times": {"this_property": ["r²SCAN single point (9 atoms, 360 k-points, spin-polarised): 21 s on 4 vCPUs (Intel Xeon).", "NumPy and SciPy, dipolar sum over the spin density: 4 s on 4 vCPUs (Intel Xeon).", "r²SCAN single point with force-theorem magnetic anisotropy, continued from the converged state, 2 runs (9 atoms, 360 k-points, spin-polarised): 3.6 min (2,880-point k-mesh for the non-self-consistent bands) and 7.8 min (9,720-point k-mesh for the non-self-consistent bands) on 4 vCPUs (Intel Xeon).", "Together these used 47 vCPU-minutes."]}}